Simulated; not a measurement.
{"formula": "CdSb2", "space_group": "I4_122", "property": "surface energy and band edges", "of": {"face": "(1 0 0)", "terminations": ["Sb, with 2 Cd at 0.37 Å beneath it as cut", "2 Sb, with Sb at 1.79 Å beneath it as cut"]}, "method": {"name": "r²SCAN+rVV10 on a slab, with HSE06 for the band edges that are marked so", "program": "dft", "known_error": "In our tests on ten faces, ionisation energies were on average 0.4 eV off in HSE06 and 0.8 in r²SCAN, and up to 1.1 and 1.7 too low (MgO), and seven faces' affinities 0.3 and 0.4 eV off on average, and up to 0.9 and 1.2; the surface energy is untested."}, "notes": ["The cut breaks 4.6 Cd–Sb (2.90 Å) and 4.6 Sb–Sb (2.83 Å) bonds per nm², for the two new faces together.", "The slab's two sides differ, so its energy and stress are their means, and any pair of numbers is in the order of the terminations.", "The slab is bare and stoichiometric. A learned potential (PET-OMat) chose its cut and starting positions, from which r²SCAN+rVV10 relaxed it, with its middle held. A reconstruction may have been missed.", "The values leave out spin–orbit coupling."], "caution": "Some of these results are doubtful; see the notes after them.", "values": {"mean_surface_energy_J_per_m2": 0.52, "ionisation_energy_eV": [5.11, 5.04], "electron_affinity_eV": [4.93, 4.86], "ionisation_energy_hse06_eV": [5.23, 5.14], "electron_affinity_hse06_eV": [4.82, 4.73], "mean_tensile_surface_stress_averaged_over_directions_N_per_m": 0.5, "outer_atoms_move_out_from_slab_middle_A": [{"Sb": {"least": -0.4, "greatest": 1.03}}, {"Sb": {"least": -0.08, "greatest": 0.33}}]}, "structure": {"cell": {"a": 8.652, "c": 5.04}, "sites": [["Cd", "4a", 0, 0, 0], ["Sb", "8f", 0.4569, 0.25, 0.125]], "relaxed_in": "r²SCAN+rVV10", "starting_structure": "a calculated one from the Alexandria database", "slab": {"atoms": 72, "thickness_A": 26.0, "surface_cell": {"a": 8.65, "b": 10.08, "gamma": 90.0}}}, "ground_state": {"method": "r²SCAN+rVV10", "program": "dft", "energy_above_hull_meV_per_atom": 20, "magnetic_order": "none"}, "notes_on_the_results": {"notes": ["Relaxing forms new Cd–Sb bonds of 2.80 Å in place of severed ones, and doubles the face's cell.", "It moves Sb atoms by up to 1.9 Å, so the values are of a face that has rearranged, and may no longer end as it was cut.", "Another cut of this face gives 0.55 J/m².", "The remaining notes are on the crystal's structure and ground state.", "In r²SCAN+rVV10, a gap as narrow as this crystal's is often half the real one, or less."]}, "run_times": {"this_property": ["The learned potential PET-OMat, first guess at the structure, which DFT may not use (6 atoms): 10 s on 4 vCPUs (Intel Xeon).", "The learned potential PET-OMat, screening and relaxations of candidate slabs, 3 runs (at most 128 atoms): from 69 s (1 face) to 5.6 min (13 faces) on 16 vCPUs (AMD EPYC), summing to 8.2 min.", "r²SCAN+rVV10 single point, 29 runs: from 8 s (12 atoms, 96 k-points) to 16 min (84 atoms, 30 k-points, cell with vacuum) on 16 vCPUs, summing to 73 min.", "r²SCAN+rVV10 single point, 5 runs: from 34 s (6 atoms, 165 k-points) to 2.8 min (36 atoms, 18 k-points, cell with vacuum) on 4 vCPUs (Intel Xeon), summing to 6.2 min.", "r²SCAN+rVV10 single point (48 atoms, 12 k-points, cell with vacuum): 4 s on one H100 GPU.", "r²SCAN+rVV10 relaxation in a fixed cell, 11 runs (cell with vacuum): from 57 s (42 atoms, 12 k-points, 6 steps) to 24 min (84 atoms, 6 k-points, 16 steps) on 16 vCPUs, summing to 51 min.", "r²SCAN+rVV10 relaxation in a fixed cell, 2 runs (36 atoms, cell with vacuum): 5 s (10 k-points, 5 steps) and 8 s (12 k-points, 10 steps) on one H100 GPU.", "r²SCAN+rVV10 single point with band energies, 5 runs (cell with vacuum): from 91 s (48 atoms, 15 k-points, bands at 17 k-points) to 4.8 min (42 atoms, 15 k-points, bands at 17 k-points) on 16 vCPUs, summing to 17 min.", "r²SCAN+rVV10 single point with band energies (6 atoms, 6×6×6 k-mesh, bands at 1 k-point): 18 s on 4 vCPUs (Intel Xeon).", "HSE06 single point with band energies, 2 runs (6 atoms, 6×6×6 k-mesh): 51 s (bands at 4 k-points) and 67 s (bands at 3 k-points) on 16 vCPUs (AMD EPYC).", "HSE06 single point, 6 runs (cell with vacuum): from 55 s (30 atoms, 6 k-points) to 20 min (60 atoms, 6 k-points) on 16 vCPUs, summing to 39 min.", "Together these used 51 vCPU-hours and 17 s of an H100.", "These runs were for 6 cuts of its faces together."]}}